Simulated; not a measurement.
{"formula": "WPt12Cu3", "space_group": "P4/mmm", "property": "plasma frequency and Fermi velocity", "method": {"name": "r²SCAN", "program": "The DFT code and BoltzTraP2 26.3.1", "known_error": "In our tests on 28 metals, its plasma frequencies missed the measured ones by 13% in the median and were mostly too high, most of all in the magnets Fe and FeSn, at 1.7 and 2.6 times the measured."}, "notes": ["BoltzTraP2 interpolated the bands from 3876 irreducible k-points. The sums over the Fermi surface are at 300 K, without spin–orbit coupling. The plasma frequency is Drude's, unscreened. All electrons are taken to have one mean free path λ, which isn't calculated. Correlations that make electrons heavier are left out."], "values": {"plasma_frequency_eV": 3.54, "rms_fermi_velocity_1e5_m_per_s": 3.01, "resistivity_times_mean_free_path_1e-16_ohm_m2": 13.0, "lowest_plasma_frequency_eV": 3.0, "highest_plasma_frequency_eV": 3.78, "resistivity_times_mean_free_path_along_best_axis_1e-16_ohm_m2": 11.1, "resistivity_times_mean_free_path_along_worst_axis_1e-16_ohm_m2": 20.0}, "structure": {"cell": {"a": 3.899, "c": 15.41}, "sites": [["W", "1a", 0, 0, 0], ["Pt", "1c", 0.5, 0.5, 0], ["Pt", "1d", 0.5, 0.5, 0.5], ["Pt", "2h", 0.5, 0.5, 0.2515], ["Pt", "4i", 0, 0.5, 0.1249], ["Pt", "4i", 0, 0.5, 0.376], ["Cu", "1b", 0, 0, 0.5], ["Cu", "2g", 0, 0, 0.2543]], "relaxed_in": "r²SCAN", "starting_structure": "a calculated one from the Alexandria database"}, "ground_state": {"method": "r²SCAN", "program": "dft", "energy_above_hull_meV_per_atom": 29, "magnetic_order": "none"}, "notes_on_the_results": {"notes": ["The plasma frequency is 3.78 eV in the ab plane and 3.00 along c, with a root mean square of 3.54. On their own k-mesh, these sums have 0.77 states per eV and atom at the Fermi level.", "The resistivity times λ is 11.1 × 10⁻¹⁶ Ω m² in the ab plane and 20.0 along c, with a harmonic mean of 13.0."]}, "run_times": {"this_property": ["r²SCAN single point with band energies, 19 runs (16 atoms, 196 k-points): from 11 s (bands at 44 k-points) to 91 s (bands at 320 k-points) on 16 vCPUs, summing to 14 min.", "BoltzTraP2, band interpolation and Boltzmann transport, 5 runs (16 atoms): from 4 s (13 bands, 44 irreducible k-points) to 17 s (14 bands, 1,467 irreducible k-points) on 4 vCPUs (AMD EPYC), summing to 39 s.", "BoltzTraP2, band interpolation and Boltzmann transport (16 atoms, 14 bands, 3,876 irreducible k-points): 92 s on 32 vCPUs (AMD EPYC).", "Together these used 4.6 vCPU-hours."]}}